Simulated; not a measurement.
{"formula": "La2PdPt3Sn2", "space_group": "P3m1", "property": "Mössbauer parameters", "of": {"nucleus": "119Sn"}, "method": {"name": "r²SCAN", "program": "dft", "known_error": "In our tests its isomer shifts missed 27 measured ones by 0.12 mm/s on average, and its splittings were typically a quarter off, and too large for tin(II)."}, "notes": ["The parameters are for atoms at rest. Velocities are for the γ ray of 23.87 keV. The splitting has the sign of eQVzz, for the excited level's tabulated quadrupole moment Q of −132 mb (Stone, IAEA, INDC(NDS)-0833, 2021). A site's number counts its element's sites in the structure's order.", "The isomer shift is against CaSnO₃ or SnO₂, from the density at the nucleus by a straight line that is fitted to the measured shifts of 27 sites. How well it ranks similar crystals hasn't been tested.", "Spin–orbit coupling is left out, which can move the gradients at and beside Pt and Sn. In our tests it moved some heavy elements' by next to nothing, and Bi's in Bi₂Se₃ by over half."], "structure": {"cell": {"a": 4.615, "c": 9.617}, "sites": [["La", "1a", 0, 0, 0], ["La", "1b", "1/3", "2/3", 0.4965], ["Pd", "1a", 0, 0, 0.6717], ["Pt", "1a", 0, 0, 0.3313], ["Pt", "1b", "1/3", "2/3", 0.1723], ["Pt", "1b", "1/3", "2/3", 0.8196], ["Sn", "1c", "2/3", "1/3", 0.2487], ["Sn", "1c", "2/3", "1/3", 0.7525]], "relaxed_in": "r²SCAN", "starting_structure": "a calculated one from the Open Quantum Materials Database"}, "values": {"sites": {"Sn1": {"isomer_shift_mm_per_s": 1.57, "quadrupole_splitting_mm_per_s": -0.84, "Vzz_1e21_V_per_m2": 10.1, "asymmetry": 0, "Vzz_axis": "along c"}, "Sn2": {"isomer_shift_mm_per_s": 1.62, "quadrupole_splitting_mm_per_s": -1.01, "Vzz_1e21_V_per_m2": 12.2, "asymmetry": 0, "Vzz_axis": "along c"}}, "mean_isomer_shift_mm_per_s": 1.59}, "ground_state": {"method": "r²SCAN", "program": "dft", "energy_above_hull_meV_per_atom": 49, "magnetic_order": "none"}, "notes_on_the_results": {"notes": ["By Löwdin's projections, Sn1's valence shell holds 1.38 s and 2.84 p electrons, of which the p orbital along the axis of Vzz holds 0.90 electrons, and the two across it 0.97 each on average; Sn2's valence shell holds 1.38 s and 2.89 p electrons, of which the p orbital along the axis of Vzz holds 0.91 electrons, and the two across it 0.99 each on average. These counts move charge from anions to cations, so they compare only between sites with like neighbours, and to about 0.03 electron. In our tests an imbalance of under 0.2 electron followed the gradient poorly. In a few test crystals an s electron was worth about +3.6 mm/s of shift, and a p electron −0.4."]}, "run_times": {"this_property": ["r²SCAN single point with electric field gradients, 2 runs (8 atoms): 15 s (1,125 k-points) and 40 s (2,916 k-points) on 16 vCPUs (AMD EPYC).", "r²SCAN single point (8 atoms, 605 k-points): 47 s on 4 vCPUs (AMD EPYC).", "Together these used 18 vCPU-minutes."]}}